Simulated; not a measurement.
{"formula": "BaSrAgAu", "space_group": "Amm2", "property": "plasma frequency and Fermi velocity", "method": {"name": "r²SCAN", "program": "The DFT code and BoltzTraP2 26.3.1", "known_error": "In our tests on 28 metals, its plasma frequencies missed the measured ones by 13% in the median and were mostly too high, most of all in the magnets Fe and FeSn, at 1.7 and 2.6 times the measured."}, "notes": ["BoltzTraP2 interpolated the bands from 268 irreducible k-points. The sums over the Fermi surface are at 300 K, without spin–orbit coupling. The plasma frequency is Drude's, unscreened. All electrons are taken to have one mean free path λ, which isn't calculated. Correlations that make electrons heavier are left out."], "structure": {"cell": {"a": 4.831, "b": 4.491, "c": 12.062}, "sites": [["Ba", "2a", 0, 0, 0], ["Sr", "2b", 0.5, 0, 0.2767], ["Ag", "2b", 0.5, 0, 0.5752], ["Au", "2a", 0, 0, 0.7159]], "relaxed_in": "r²SCAN", "starting_structure": "a calculated one from the Alexandria database"}, "values": {"plasma_frequency_eV": 3.78, "rms_fermi_velocity_1e5_m_per_s": 5.11, "resistivity_times_mean_free_path_1e-16_ohm_m2": 19.1, "lowest_plasma_frequency_eV": 3.02, "highest_plasma_frequency_eV": 4.44, "resistivity_times_mean_free_path_along_best_axis_1e-16_ohm_m2": 15.0, "resistivity_times_mean_free_path_along_worst_axis_1e-16_ohm_m2": 28.4}, "ground_state": {"method": "r²SCAN", "program": "dft", "energy_above_hull_meV_per_atom": 15, "magnetic_order": "none"}, "notes_on_the_results": {"notes": ["The plasma frequency is 4.44 eV along a, 3.75 along b and 3.02 along c, with a root mean square of 3.78. On their own k-mesh, these sums have 0.69 states per eV and atom at the Fermi level.", "The resistivity times λ is 15.0 × 10⁻¹⁶ Ω m² along a, 18.2 along b and 28.4 along c, with a harmonic mean of 19.1."]}, "run_times": {"this_property": ["r²SCAN single point with band energies, 3 runs (4 atoms, 320 k-points): from 19 s (bands at 116 k-points) to 31 s (bands at 320 k-points) on 4 vCPUs (AMD EPYC), summing to 71 s.", "BoltzTraP2, band interpolation and Boltzmann transport, 2 runs (4 atoms, 3 bands): 5 s (116 irreducible k-points) and 6 s (268 irreducible k-points) on 4 vCPUs (AMD EPYC).", "Together these used 5.5 vCPU-minutes."]}}